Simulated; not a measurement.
{"formula": "InVF3", "space_group": "Pm-3m", "property": "effective masses", "method": {"name": "r²SCAN+U without spin–orbit coupling or phonons, as the bare bands' conductivity masses, averaged over each edge's carriers at 300 K", "program": "The DFT code and BoltzTraP2 26.3.1"}, "notes": ["The distance to the next band is the least at one k-point, among the states within 0.1 eV of the edge.", "Spin–orbit coupling on its heavy atoms can change the masses markedly.", "The moments are held in their order, which a real crystal may have lost at 300 K. Another order, even of nearly the same energy, can halve or double a heavy mass.", "These masses can depend strongly on the U, and with the same U two codes differed by a quarter in one of our tests. Real carriers in such a crystal may hop as small polarons, which are left out.", "The remaining notes are on the crystal's structure and ground state.", "In our tests on five chlorides and bromides, the gap in r²SCAN with a U was up to 1.5 eV too narrow. We have tested no fluoride, whose gap may be several eV too narrow.", "r²SCAN+U can choose the wrong magnetic order, or give one to a crystal that really has none."], "caution": "Some of these results are doubtful; see the notes after them.", "values": {"electron_mass_mₑ": 0.43, "electron_density_of_states_mass_mₑ": 1.0, "effective_density_of_conduction_states_at_300_K_per_cm3": 2.5e+19, "distance_to_the_next_conduction_band_of_its_spin_eV": 1.21, "hole_mass_mₑ": 30, "hole_density_of_states_mass_mₑ": 49, "effective_density_of_valence_states_at_300_K_per_cm3": 8.7e+21, "distance_to_the_next_valence_band_of_its_spin_eV": 0.0}, "structure": {"cell": {"a": 4.187}, "sites": [["In", "1a", 0, 0, 0], ["V", "1b", 0.5, 0.5, 0.5], ["F", "3c", 0, 0.5, 0.5]], "relaxed_in": "r²SCAN+U (U = 1 eV on V)", "starting_structure": "a calculated one from the Alexandria database"}, "ground_state": {"method": "r²SCAN+U", "program": "dft", "energy_above_hull_meV_per_atom": 61, "magnetic_order": "antiferromagnetic"}, "notes_on_the_results": {"notes": ["Two bands of one spin meet at the valence top, to within 5 meV.", "The magnetic cell is twice as large as the crystal's primitive cell. That folds the bands, so the next band can be the same one, brought from another wavevector."], "on_the_method": {"known_error": "We have no test on magnets or on bands as narrow as its holes', whose masses depend strongly on the functional and the U, and whose real carriers often hop as small polarons."}}, "run_times": {"this_property": ["r²SCAN+U single point with band energies, 3 runs (10 atoms, 7×7×7 k-mesh, spin-polarised): from 9 s (bands at 1 k-point) to 18 s (bands at 54 k-points) on 4 vCPUs (AMD EPYC), summing to 41 s.", "r²SCAN+U single point with band energies, 4 runs (10 atoms, 7×7×7 k-mesh, spin-polarised): from 8 s (bands at 77 k-points) to 21 s (bands at 320 k-points) on 16 vCPUs (AMD EPYC), summing to 54 s.", "BoltzTraP2, band interpolation and Boltzmann transport (10 atoms, 8 bands, 239 irreducible k-points): 13 s on 4 vCPUs (AMD EPYC).", "Together these used 18 vCPU-minutes."]}}